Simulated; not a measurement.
{"formula": "K5SnAs3", "space_group": "P2_1/c", "property": "relaxed structure and formation energy", "method": {"name": "r²SCAN+rVV10", "program": "dft"}, "notes": ["A learned potential took the relaxation's first steps, and DFT finished it. No distortion of lower symmetry was looked for, except any that an order of spins or orbitals brings, so the crystal may be unstable against one.", "The values with spin–orbit coupling rest on a further run, with no atom moved. All the others leave it out.", "The hull is built from a list of measured and predicted phases of these elements, in the same method. Most of those were relaxed by a learned potential and then loosely by DFT, which in a few left the potential's cell as it was.", "A label such as K1 counts that element's sites, in the structure's order.", "The formation energy is relative to bcc K, grey Sn and grey As.", "Our list of phases has no other structure of this formula, so none was compared."], "caution": "Some of these results are doubtful; see the notes after them.", "values": {"formation_energy_eV_per_atom": -0.589, "energy_above_hull_meV_per_atom": 0, "cohesive_energy_eV_per_atom": 2.51, "band_gap_eV": 1.01, "gap_is_direct": true, "least_direct_gap_eV": 1.01, "density_g_per_cm3": 3.14, "volume_Å3_per_atom": 31.71, "magnetic_order": "none", "formation_energy_with_spin_orbit_eV_per_atom": -0.589, "band_gap_with_spin_orbit_eV": 0.98, "least_direct_gap_with_spin_orbit_eV": 0.98, "dimensions_of_bonding": 3, "is_polar": false, "nearest_neighbours_Å": {"Sn–As": 2.63, "K–As": 3.28}, "neighbours": {"K1": "4 As at 3.29 to 3.53 Å and 1 K at 3.53 Å [KAs₄ tetrahedron, angles 98 to 121°]", "K2": "6 As at 3.30 to 4.02 Å, 4 K (1 at 3.53, 2 at 3.76 and 1 at 3.91 Å) and 2 Sn at 3.58 and 3.88 Å [KAs₆ octahedron, uneven bonds, angles 68 to 112°]", "K3": "6 As at 3.37 to 3.89 Å, 4 K at 3.59 to 3.82 Å and 2 Sn at 3.62 and 3.70 Å [KAs₆ octahedron, uneven bonds, angles 64 to 105°]", "K4": "4 As (2 at 3.28, 1 at 3.31 and 1 at 3.33 Å) [KAs₄, with angles of 85 to 122°]", "K5": "4 As at 3.30 to 3.51 Å [KAs₄, with angles of 80 to 164°; 1 more As at 4.20 Å]", "Sn": "4 As (1 at 2.63, 1 at 2.64 and 2 at 2.72 Å) [SnAs₄ tetrahedron, angles 93 to 115°]", "As1": "1 Sn at 2.64 Å and 8 K at 3.29 to 3.83 Å", "As2": "1 Sn at 2.63 Å and 7 K at 3.28 to 3.71 Å", "As3": "2 Sn at 2.72 Å (87° apart) and 8 K at 3.28 to 3.93 Å"}, "shortest_distances_of_other_pairs_Å": {"Sn–Sn": 3.76}, "lowest_mixture_of_other_formulas": [{"formula": "K8SnAs4", "space_group": "Fd-3m", "share_of_atoms": 0.657, "formation_energy_eV_per_atom": -0.573, "structure_is_by_analogy": true}, {"formula": "K6Sn3As5", "space_group": "Pmmn", "share_of_atoms": 0.283, "formation_energy_eV_per_atom": -0.57, "structure_is_from": "the Materials Project"}, {"formula": "KAs", "space_group": "P2_12_12_1", "share_of_atoms": 0.061, "formation_energy_eV_per_atom": -0.592, "structure_is_from": "the Materials Project"}], "energy_above_that_mixture_meV_per_atom": -16}, "measured": ["Measured at an unlisted temperature: a = 9.219 Å, b = 8.299 Å, c = 17.774 Å and β = 121.24° (Eisenmann and Rössler, Zeitschrift für Kristallographie - New Crystal Structures 215, 347, 2000; COD 8101318). The relaxed volume is 1.8% smaller. In the measured cell, the relaxed fractional coordinates put every atom within 0.04 Å of its measured place.", "Measured: volume 32.29 Å³/atom (293 K, diffraction)."], "structure": {"cell": {"a": 9.202, "b": 8.192, "c": 17.691, "beta": 121.12}, "sites": [["K", "4e", 0.0021, 0.1779, 0.4211], ["K", "4e", 0.0646, 0.5065, 0.7598], ["K", "4e", 0.2843, 0.0024, 0.0914], ["K", "4e", 0.3192, 0.1675, 0.741], ["K", "4e", 0.4112, 0.5156, 0.076], ["Sn", "4e", 0.3377, 0.6403, 0.4135], ["As", "4e", 0.0769, 0.744, 0.92], ["As", "4e", 0.3484, 0.7288, 0.2735], ["As", "4e", 0.3582, 0.1891, 0.9359]], "relaxed_in": "r²SCAN+rVV10", "before_relaxation": {"source": "a measured one from the Crystallography Open Database", "space_group": "P2_1/c", "cell": {"a": 9.219, "b": 8.299, "c": 17.774, "beta": 121.24}, "sites": [["K", "4e", 0.0023, 0.1765, 0.4209], ["K", "4e", 0.0649, 0.5095, 0.759], ["K", "4e", 0.2832, 0.003, 0.0909], ["K", "4e", 0.3183, 0.1652, 0.7403], ["K", "4e", 0.415, 0.5176, 0.077], ["Sn", "4e", 0.3395, 0.6392, 0.4143], ["As", "4e", 0.0794, 0.7448, 0.9202], ["As", "4e", 0.3506, 0.7268, 0.2752], ["As", "4e", 0.3586, 0.1852, 0.9356]]}}, "notes_on_the_results": {"notes": ["Through its 4 As, Sn shares an edge with 1 Sn. That count leaves out K.", "The relaxed crystal is itself among the listed phases, one from the Materials Project, and the Materials Project or the COD lists a sample in its space group.", "No moments survive from a start with parallel spins.", "The band gap is direct, at Γ.", "At its size, the gap in r²SCAN+rVV10 is typically 20 to 40% too narrow, by our tests, and can be under half the real one."], "on_the_method": {"known_error": "On compounds with a large volume per atom in our tests, it missed measured formation enthalpies by 0.06 eV per atom and volumes by 1.7% on average. Its competing phases and elements may have used any of our builds. Put on one zero, their energies agreed within 0.13 meV per atom in nine of ten, but about one magnetic run in fifty ended in another state."}}, "run_times": {"relaxation_and_ground_state": ["The learned potential PET-MAD, first guess at the structure, which DFT may not use (36 atoms): 11 s on 4 vCPUs (AMD EPYC).", "r²SCAN+rVV10 single point, 2 runs (36 atoms, 8 k-points): 45 s (spin-polarised) and 58 s on 4 vCPUs (Intel Xeon).", "r²SCAN+rVV10 single point (36 atoms, 36 k-points): 13 s on 16 vCPUs (AMD EPYC).", "r²SCAN+rVV10 relaxation (36 atoms, 18 k-points, 5 steps): 5 s on one H100 GPU.", "r²SCAN+rVV10 single point with band energies (36 atoms, 8 k-points, bands at 32 k-points): 16 s on 16 vCPUs (AMD EPYC).", "r²SCAN+rVV10 single point with band energies (36 atoms, 8 k-points, bands at 5 k-points): 40 s on 4 vCPUs (Intel Xeon 6975P-C).", "r²SCAN+rVV10+SOC single point with band energies (36 atoms, 8 k-points, bands at 12 k-points): 51 s on 16 vCPUs (AMD EPYC).", "Together these used 32 vCPU-minutes and 5 s of an H100."]}}